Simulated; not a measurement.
{"formula": "C7H24NNaO5S2", "space_group": "P-1", "property": "effective masses", "method": {"name": "r²SCAN+rVV10 without spin–orbit coupling or phonons, as the bare bands' conductivity masses, averaged over each edge's carriers at 300 K", "program": "The DFT code and BoltzTraP2 26.3.1"}, "notes": ["A carrier's mass is the harmonic mean over directions.", "The distance to the next band is the least at one k-point, among the states within 0.1 eV of the edge.", "A density-of-states mass gives the effective density of states at 300 K, and can lie under the conductivity mass where a band isn't parabolic.", "Values are capped at 50 mₑ. A heavier mass is only rough, and the interpolation's noise can make it far too light.", "Coordinates of k are in the reciprocal axes of the conventional cell.", "The remaining notes are on the crystal's structure and ground state.", "In a crystal of molecules, the gap in r²SCAN+rVV10 was typically 35 to 45% narrower than by G₀W₀ in our tests."], "caution": "Some of these results are doubtful; see the notes after them.", "values": {"electron_mass_mₑ": 2.1, "electron_masses_by_direction_mₑ": {"at 2° from [110]": 0.91, "at 17° from [1−10]": 3.2, "normal to the ab plane": "over 50"}, "electron_density_of_states_mass_mₑ": 2.5, "effective_density_of_conduction_states_at_300_K_per_cm3": 1e+20, "conduction_bottom_at": "zone-boundary point k = (0.5, −0.5, 0)", "distance_to_the_next_conduction_band_eV": 0.05, "hole_mass_mₑ": 33, "hole_masses_by_direction_mₑ": {"at 6° from b": 16, "at 8° from c": "over 50", "at 10° from the normal to the bc plane": "over 50"}, "hole_density_of_states_mass_mₑ": 15, "effective_density_of_valence_states_at_300_K_per_cm3": 1.5e+21, "valence_top_at": "zone-boundary point k = (−0.5, 0.5, 0.5)", "distance_to_the_next_valence_band_eV": 0.0}, "structure": {"cell": {"a": 5.836, "b": 7.58, "c": 17.011, "alpha": 93.38, "beta": 95.96, "gamma": 105.69}, "sites": [["Na", "2i", 0.0043, 0.1661, 0.0712], ["C", "2i", 0.0476, 0.264, 0.5342], ["C", "2i", 0.1847, 0.2934, 0.7209], ["C", "2i", 0.2634, 0.4455, 0.3289], ["C", "2i", 0.2937, 0.3, 0.582], ["C", "2i", 0.3959, 0.136, 0.5758], ["C", "2i", 0.407, 0.7061, 0.6362], ["C", "2i", 0.4846, 0.5628, 0.6829], ["O", "2i", 0.2188, 0.473, 0.1171], ["O", "2i", 0.2226, 0.1461, 0.9644], ["O", "2i", 0.2439, 0.8418, 0.8224], ["O", "2i", 0.2678, 0.02, 0.1414], ["O", "2i", 0.2833, 0.7674, 0.0217], ["N", "2i", 0.3085, 0.3791, 0.6652], ["H", "2i", -0.0204, 0.3842, 0.5399], ["H", "2i", 0.0815, 0.8535, 0.4472], ["H", "2i", 0.0648, 0.2348, 0.4717], ["H", "2i", 0.132, 0.5326, 0.1513], ["H", "2i", 0.1384, 0.3117, 0.3078], ["H", "2i", 0.1767, 0.903, 0.7805], ["H", "2i", 0.1969, 0.2108, 0.9179], ["H", "2i", 0.1964, 0.9721, 0.1884], ["H", "2i", 0.2119, 0.5507, 0.2958], ["H", "2i", 0.2148, 0.7124, 0.8036], ["H", "2i", 0.2438, 0.473, 0.3913], ["H", "2i", 0.251, 0.6493, 0.0446], ["H", "2i", 0.2289, 0.7131, 0.6475], ["H", "2i", 0.2754, 0.0144, 0.5948], ["H", "2i", 0.2708, 0.8539, 0.0656], ["H", "2i", 0.3857, 0.5068, 0.142], ["H", "2i", 0.3981, 0.1725, 0.9743], ["H", "2i", 0.4177, 0.1078, 0.5137], ["H", "2i", 0.4409, 0.0699, 0.1581], ["H", "2i", 0.4131, 0.4107, 0.5553], ["H", "2i", 0.4035, 0.6789, 0.5721], ["H", "2i", 0.4294, 0.8361, 0.3886], ["H", "2i", 0.4664, 0.159, 0.3459], ["H", "2i", 0.4846, 0.6003, 0.7456], ["S", "2i", 0.0085, 0.9234, 0.2985], ["S", "2i", 0.2138, 0.4045, 0.8157]], "relaxed_in": "r²SCAN+rVV10", "starting_structure": "a measured one from the Crystallography Open Database"}, "ground_state": {"method": "r²SCAN+rVV10", "program": "dft", "energy_above_hull_meV_per_atom": 58, "magnetic_order": "none"}, "notes_on_the_results": {"notes": ["The conduction band comes within 0.02 eV of its bottom at the zone-boundary point k = (−0.5, 0.5, 0.5) too.", "Electrons, whose edge lies at the zone-boundary point k = (0.5, −0.5, 0): 0.91 mₑ at 2° from [110], 3.17 at 17° from [1−10] and 58 normal to the ab plane, with a harmonic mean of 2.10. Their band comes within 0.02 eV of that edge at the zone-boundary point k = (−0.5, 0.5, 0.5), where the gap counts as direct. Their density-of-states mass, with all bands and valleys, is 2.52 mₑ. At the edge's own wavevector, the next band lies 0.09 eV higher. Among the states within 0.1 eV of the edge, that vertical distance falls to about 0.05 eV.", "Holes, whose edge lies at the zone-boundary point k = (−0.5, 0.5, 0.5): 15.9 mₑ at 6° from b, 51 at 8° from c and 110 at 10° from the normal to the bc plane, with a harmonic mean of 32.8. Their density-of-states mass, with all bands and valleys, is 15.1 mₑ. At the edge's own wavevector, the next band lies 0.07 eV lower. Among the states within 0.1 eV of the edge, that vertical distance falls to zero.", "The remaining notes are on the crystal's structure and ground state.", "Its volume ends 6% smaller than in the measured structure from which it began. The calculation leaves out thermal and zero-point expansion."], "on_the_method": {"known_error": "We have no test on crystals of molecules or on bands as narrow as its holes', whose masses depend strongly on the functional, and whose real carriers often hop as small polarons."}}, "run_times": {"this_property": ["r²SCAN+rVV10 single point with band energies, 6 runs (80 atoms, 12 k-points): from 8 s (bands at 1 k-point) to 2.1 min (bands at 320 k-points) on 16 vCPUs, summing to 5.8 min.", "BoltzTraP2, band interpolation and Boltzmann transport (80 atoms, 4 bands, 402 irreducible k-points): 4 s on 4 vCPUs (AMD EPYC).", "Together these used 92 vCPU-minutes."]}}